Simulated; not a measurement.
{"title": "A matched pair for the selective deposition of HfO₂: HfCpCl₃, with no inhibitor, on TaN(100) and on SiO₂", "precursor": "HfCpCl₃ [trichloro(cyclopentadienyl)hafnium]", "series": ["Selective deposition: HfCpCl₃ [trichloro(cyclopentadienyl)hafnium], with no inhibitor, on two surfaces. The first is each member in turn, and the second is amorphous SiO₂ with 4.1 OH per nm²", "Selective deposition: each precursor, with no inhibitor, on two surfaces. The first is bare cubic TaN(100), distorted, and the second is amorphous SiO₂ with 4.1 OH per nm²"], "method": "Plane-wave PAW DFT, on periodic slabs. Learned potentials quenched any glass and proposed the poses and paths, and r²SCAN+rVV10 refined the lowest, so it gives the structures, bond lengths and charges. The other functionals' energies are single points on those structures, with hybrids only where the slab has a gap. A lower pose or path may exist, and only a few sorts of first reaction were searched.", "known_errors": "Such calculations failed our test of whether they predict a measured selectivity. A kinetic rule, which we fixed beforehand, turned their energies into a call of growth on one surface, on the other, or with no selectivity. It was right for 22 of 50 published cases (44%), where always saying “no selectivity” is right for 25. Of the 25 selective cases it got 6 and had 3 backwards, and it called 9 of the other 25 selective. Where all the functionals agreed it was right for 19 of 38. On 24 further cases it got 11, as does that same guess. This tests the slabs, the energies and that rule together, and says nothing of any one energy's accuracy. The simpler comparisons of rates that are given here weren't tested themselves, and neither they nor the methods' agreement should be read as a forecast of whether or where a film grows. Each surface is one small, ideal patch, which is taken to stay as it is. A rate is that of the most reactive site that was found, however scarce, so a face with few such sites can seem as reactive as one with many. Steps, grain boundaries, dirt, later reactions, the precursor's decomposition in the gas and the growth of nuclei are left out, so a ratio of first steps' rates isn't a film's selectivity. This method's transition states missed our check against measurements: r²SCAN+rVV10 put 18 of 19, mostly of small molecules on silicon and metals, lower against the gas than experiments do, and was off by 0.38 eV on average (76% of their mean size, or 3.7 decades in a rate at 250 °C), and rev-vdW-DF2 by 0.30 eV (59%). A second check judged r²SCAN+rVV10's mean errors by pass marks that we fixed beforehand. Its measurements are mostly of small molecules, and its desorptions mostly of weakly bound ones, near 200 K. The 55 free-energy barriers to desorption from metals were 22% off, mostly too high, which passes, but is no better than guessing one value for all (rev-vdW-DF2 was 30% off, mostly too low, and misses). Without Au and Ag r²SCAN+rVV10's error is 32%, which would miss. The 31 on bare oxides and graphite were 18% off, which passes (rev-vdW-DF2 was 29% off, and misses). The 20 prefactors of desorption were 1.5 decades off, mostly too high, which only just passes, but is no better than guessing one value for all. The 16 free-energy barriers to a first reaction on metals were 26% off, mostly too low, which misses (rev-vdW-DF2 was 26% off, mostly too low, and misses). The 14 free-energy barriers to a layer's decomposition on metals were 51% off, mostly too high, which misses, and is no better than guessing one value for all (rev-vdW-DF2 was 50% off, and misses). The worst was four times too high, in a perfect layer that left its fragments no free site, and 3 more layers gave no value. The 10 chances that a precursor reacts at a collision were 4.2 decades off, too high in 8, which misses, and is no better than guessing one value for all (rev-vdW-DF2 was 4.0 decades off, too high in 8, and misses). About half of those references are our estimates from the dose that saturates a face, whereas the calculation is for its best site. The 12 chances that H₂ or CH₄ reacts at a collision with a metal were 1.6 decades off, too high in 12, which passes (rev-vdW-DF2 was 1.0 decades off, too high in 10, and passes). The 43 full layers' densities were 27% off, which misses. On metals the outcome was right for 42 of 43 molecules that react on heating, and 18 of 27 that leave whole, which misses. Another 5 of its slowest cases hadn't ended. No rate was checked for a precursor of Mo, Ru or Hf, on a native oxide, or for any precursor on a layer. The TaN(100) slab isn't in its lowest form. The values here count from the slab as it was prepared, unless they say otherwise. We didn't test whether a state has taken a lower form. Our TaN(100) has only three planes, which may be too few. The SiO₂ slab isn't in its lowest form. The values here count from the slab as it was prepared, unless they say otherwise.", "definitions": "Energies are electronic ones, in eV, with no zero-point term. A binding energy, a top and a reaction energy count from the surface and the molecule apart, and are negative where they lie lower. A reaction's top is its highest saddle, or what stands in for one, and its products may lie higher still. Its barrier is that top above the whole molecule's bound state, as it's given. No barrier was searched between that state and the gas or a path's start, so the desorption barrier is taken as the binding's size. A reaction's values are those of the site where its path was followed, and its product may lie lower at another. A table of the fastest reaction's rates takes each method's own fastest at each temperature. A star marks what is bound to the surface, and ·H a molecule or ligand that has taken up a hydrogen.", "rates": {"about": "Rates are by transition-state theory, from each named method's energies on r²SCAN+rVV10's structures, with a value for each temperature. The spread is the range of the methods' logarithms. rev-vdW-DF2 and optB88-vdW are close kin, so their agreement shows little. Gases are ideal, with their translation, rigid rotation, symmetry number and spin. Calculated vibrations are r²SCAN+rVV10's harmonic ones, of the whole molecule and of the surface's light atoms that it engages. A small imaginary one counts as real, and any under 50 cm⁻¹ is raised to that. Estimated vibrations come from a rule of ours, which turns a gas's rigid motions into soft vibrations and is fitted to calculated ones, so their prefactors are only typical ones. On 919 calculated states, most of them outside that fit, it misses the free energy's thermal part by 12% on average (about 13-fold in a rate at 280 °C), and by far more with bulky ligands, so it's shifted to match a like calculated state where there is one. Every site is taken to cover 0.2 nm², to match the calculated one, to ignore its neighbours and to trap each molecule that strikes it while it's empty. Desorption follows from that by detailed balance. “At once” marks a constant over kT/h, about 10¹³ s⁻¹, where this theory fails and no spread is given. A reaction's rate is how fast an unreacted site is converted for good, if that were its only reaction. A product can fall back until its by-product leaves, or until a further step uses it up, which is assumed to take a second. Only the time that a site spends unreacted is counted, so a rate can exceed that step's. An H atom that splits off an arriving molecule on a metal is assumed not to return. The rate includes the wait for a molecule, so it can't exceed the collisions, and methods that all reach that limit may still differ on the barrier. Tunnelling, other conformers and a weakly bound molecule's free gliding are left out, so the spread isn't the whole error. These are single steps on an ideal face, and not rates of growth.", "celsius": [150, 250, 350], "pressures_Pa": {"precursor": 10}}, "surfaces": {"TaN(100)": {"is": "bare cubic TaN(100), distorted", "note": "Real cubic TaN has vacancies. This perfect, thin slab distorts, which lifts one top N in four and lowers the energy by about 0.17 eV for each top Ta. That pattern is this cell's, not a measured one, and an adsorbate can change it.", "work_function_eV": {"r²SCAN+rVV10": 3.34}}, "SiO₂": {"is": "amorphous SiO₂ with 4.1 OH per nm²", "note": "This is one patch of 1.5 nm² of one glass, whose sites differ from each other and from other patches'. It has strained small rings, and hollows about 5 Å deep.", "slab's_band_edges_from_the_vacuum_eV": {"r²SCAN+rVV10": {"highest_filled": -8.15, "lowest_empty": -1.93}, "HSE06-D3(BJ)": {"highest_filled": -9.09, "lowest_empty": -1.75}}}}, "precursor_on_the_clean_surfaces": {"TaN(100)": {"cell": "1.54 nm², 96 atoms before the gas, 3×3 k-points and 510 eV", "doubts": ["Some of these results are doubtful; see the notes after them."], "whole_molecule": {"held_by": "3 bonds between its Cl and the face's Ta and 1 bond between its Hf and the face's N", "shortest_distances_Å": {"its Cl to the face's Ta": 2.49, "its Hf to the face's N": 2.31}, "its_most_stretched_bond": "Hf–Cl, by 19%", "bader_charge_of_the_bound_molecule_e": -0.69, "binding_energy_eV": {"r²SCAN+rVV10": -3.68, "rev-vdW-DF2": -3.13, "optB88-vdW": -3.32, "spread": "0.55 eV (15%)"}, "vibrations": "calculated", "desorption": {"log10_prefactor_per_second_at_250_C": 19.4, "log10_rate_constant_per_second": {"r²SCAN+rVV10": [-23.1, -15.0, -9.5], "rev-vdW-DF2": [-16.7, -9.8, -5.1], "optB88-vdW": [-18.8, -11.5, -6.6], "spread": [6.4, 5.2, 4.4]}}}, "fastest_reaction_by_r²SCAN+rVV10_at_250_C": {"equation": "HfCpCl₃ → C₅H₄Cl₃Hf* + H*, by C–H scission, on the face's metal atoms", "sort": "scission of one of its C–H bonds on the face's metal atoms", "lengths_at_its_top_Å": {"C–H, parting": 1.4}, "bader_charge_of_the_gas's_atoms_at_its_end_e": -1.31, "barrier_eV": {"r²SCAN+rVV10": 1.18, "rev-vdW-DF2": 1.12, "optB88-vdW": 1.19, "spread": "0.07 eV (6%)"}, "top_eV": {"r²SCAN+rVV10": -2.5, "rev-vdW-DF2": -2.01, "optB88-vdW": -2.12, "spread": "0.49 eV (20%)"}, "reaction_energy_eV": {"r²SCAN+rVV10": -4.16, "rev-vdW-DF2": -3.48, "optB88-vdW": -3.67, "spread": "0.68 eV (16%)"}, "vibrations": "calculated and estimated", "log10_prefactor_per_second_at_250_C": 12.5}, "log10_rate_of_the_fastest_reaction_per_site_per_second": {"r²SCAN+rVV10": [0.5, 2.8, 3.9], "rev-vdW-DF2": [1.2, 3.3, 4.0], "optB88-vdW": [0.3, 2.6, 3.8], "spread": [0.9, 0.7, 0.2]}, "other_reactions": [{"equation": "HfCpCl₃ → Hf(C₅H₅)Cl₂* + Cl*", "doubts": ["Some of these results are doubtful; see the notes after them."], "r²SCAN+rVV10": {"reaction_energy_eV": -3.39}, "notes_on_the_results": {"doubts": ["At 250 °C its product mostly falls back.", "Its reaction energy is that of a lower form of the product, to which no way was calculated."]}}, {"equation": "HfCpCl₃ → C₅H₄Cl₃Hf* + H*, by C–H scission, with the H going to the face's N", "doubts": ["Some of these results are doubtful; see the notes after them."], "r²SCAN+rVV10": {"reaction_energy_eV": -3.13}, "notes_on_the_results": {"doubts": ["At 250 °C its product mostly falls back.", "Its reaction energy is that of a lower form of the product, to which no way was calculated."]}}], "notes_on_the_results": {"doubts": ["The program warned of the electronic state or energy of the bound molecule (changed order)."]}}, "SiO₂": {"cell": "1.45 nm², 101 atoms before the gas, 1×1 k-points and 540 eV", "whole_molecule": {"held_by": "2 bonds between its Hf and the face's O and 3 hydrogen bonds between its Cl and the face's H", "shortest_distances_Å": {"its Hf to the face's O": 2.35, "its Cl to the face's H": 2.23}, "its_most_stretched_bond": "Hf–Cl, by 6%", "bader_charge_of_the_bound_molecule_e": -0.01, "binding_energy_eV": {"r²SCAN+rVV10": -1.14, "rev-vdW-DF2": -0.85, "optB88-vdW": -1.12, "HSE06-D3(BJ)": -1.18, "ωB97M-V": -1.29, "spread": "0.44 eV (39%)"}, "vibrations": "calculated", "desorption": {"log10_prefactor_per_second_at_250_C": 19.0, "log10_rate_constant_per_second": {"r²SCAN+rVV10": [6.9, 9.2, 10.8], "rev-vdW-DF2": [10.3, 12.0, "at once"], "optB88-vdW": [7.1, 9.4, 10.9], "HSE06-D3(BJ)": [6.4, 8.8, 10.5], "ωB97M-V": [5.1, 7.8, 9.6], "spread": [5.2, 4.2, null]}}}, "fastest_reaction_by_r²SCAN+rVV10_at_250_C": {"equation": "O–H* + HfCpCl₃ → O–Hf(C₅H₅)Cl₂* + HCl", "doubts": ["Some of these results are doubtful; see the notes after them."], "sort": "exchange of its Cl with the face's O–H", "lengths_at_its_top_Å": {"O–H, parting": 1.41, "H–Cl, forming": 1.41, "Hf–O, forming": 2.04}, "barrier_eV": {"r²SCAN+rVV10": 0.72, "rev-vdW-DF2": 0.53, "optB88-vdW": 0.58, "HSE06-D3(BJ)": 0.67, "ωB97M-V": 0.94, "spread": "0.41 eV (57%)"}, "top_eV": {"r²SCAN+rVV10": -0.41, "rev-vdW-DF2": -0.32, "optB88-vdW": -0.54, "HSE06-D3(BJ)": -0.5, "ωB97M-V": -0.35, "spread": "0.22 eV (54%)"}, "reaction_energy_with_the_by_product_in_the_gas_eV": {"r²SCAN+rVV10": -0.43, "rev-vdW-DF2": -0.41, "optB88-vdW": -0.58, "HSE06-D3(BJ)": -0.58, "ωB97M-V": -0.48, "spread": "0.17 eV (40%)"}, "desorption_barrier_of_the_by_product_eV": {"r²SCAN+rVV10": 0.35, "rev-vdW-DF2": 0.31, "optB88-vdW": 0.39, "HSE06-D3(BJ)": 0.37, "ωB97M-V": 0.34, "spread": "0.08 eV (23%)"}, "vibrations": "calculated", "log10_prefactor_per_second_at_250_C": 12.6, "notes_on_the_results": {"doubts": ["Another proposed path, which might be lower, came to nothing in DFT.", "A path with a saddle 0.38 eV lower was passed over, for its poorer product or its other stages."]}}, "log10_rate_of_the_fastest_reaction_per_site_per_second": {"r²SCAN+rVV10": [2.9, 1.9, 1.2], "rev-vdW-DF2": [1.9, 1.0, 0.5], "optB88-vdW": [4.0, 3.1, 2.3], "HSE06-D3(BJ)": [3.8, 2.7, 1.9], "ωB97M-V": [2.1, 1.3, 0.7], "spread": [2.1, 2.1, 1.8]}, "other_reactions": [{"equation": "O–H* + HfCpCl₃ → O–HfCl₃* + CpH", "r²SCAN+rVV10": {"top_eV": -0.02, "reaction_energy_with_the_by_product_in_the_gas_eV": -0.46}, "notes_on_the_results": {"doubts": ["A neighbouring proton served, and at the path's end its group hasn't got the reacting group's own in return."]}}]}}, "comparison": {"about": "These are calculated steps on ideal slabs, and no forecast of whether or where a film grows, even where the methods agree. A rule that we built on such steps called 22 of 50 published cases of selective deposition rightly (44%), where always saying “no selectivity” gets 25. What follows comes from the same states as the rates above. The precursor's uptake is how often an empty site gains it for at least a second. Where the bound molecule stays that long, every collision is assumed to count, less any that a calculated saddle before that state turns back. Otherwise it's the collisions times the chance of its likeliest reaction that leaves its central atom there. It has a range where a product can fall back or carry that atom off, or where the whole molecule, if it ignored its neighbours, would fill most sites but leaves within a second, as the further step that uses that state up takes a second or no time. Where r²SCAN+rVV10 has a by-product leave within that second, its calculated exit is the further step, and gives no range.", "log10_of_the_precursor's_uptake_on_TaN(100)_over_that_on_SiO₂": {"r²SCAN+rVV10": [1.2, 2.2, 2.8], "rev-vdW-DF2": [2.3, 3.1, 3.6], "optB88-vdW": [0.2, 1.0, 1.8], "spread": [2.1, 2.1, 1.8]}, "at_250_C": "By r²SCAN+rVV10, on TaN(100) the precursor binds by 3.7 eV and stays, and is assumed to be taken up at every collision, which is an upper limit, as any barrier on its way in is left out. On SiO₂ the precursor is taken up by reacting (O–H* + HfCpCl₃ → O–Hf(C₅H₅)Cl₂* + HCl), at about 10^2 s⁻¹. On SiO₂ that reaction may have an easier way than the one that is given, so the rate may be too low. Its calculated uptake is at least tenfold faster on TaN(100) by all 3 methods. It's over 1 s⁻¹ on both by all 3 methods."}, "run_times": {"about": "Measured hours of all the calculations that this pair draws on, most of which other records share. A card is a GPU.", "programs": ["dft", "dft", "PET-MAD-S 1.6.0", "simple-dftd3 1.7"], "r²SCAN+rVV10": {"core_hours": 1688.04, "card_hours": 0.05}, "rev-vdW-DF2": {"core_hours": 67.79}, "optB88-vdW": {"core_hours": 76.99}, "HSE06-D3(BJ)": {"core_hours": 12.48, "card_hours": 0.01}, "ωB97M-V": {"core_hours": 29.15, "card_hours": 0.02}, "searches, and other runs": {"core_hours": 294.78, "card_hours": 0.08}}}